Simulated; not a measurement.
{"formula": "Sb2S3", "space_group": "Pnma", "property": "sound speeds, the Debye temperature, and rough estimates of the thermal conductivity", "method": {"name": "Christoffel's equation for sound, starting from the crystal as relaxed in LAK", "program": "VASP 6.6.1", "in_general": "The elastic constants, from strained cells in the ground state's own method, give the speeds and the Debye temperature. Cahill's model gives the conductivity of a glass, and Slack's formula a rough one for the crystal, with no scattering calculated and the anharmonicity guessed from Poisson's ratio. In our test on 51 measured crystals, with r²SCAN's elastic constants, Slack's was typically off by a factor of 2.6, either way. The ground state's own program gives the stresses. Our own scripts fit the elastic constants to them, and apply the published formulas."}, "structure": {"cell": {"a": 11.987, "b": 3.892, "c": 11.942}, "sites": [["Sb", "4c", 0.0387, 0.25, 0.1744], ["Sb", "4c", 0.3609, 0.25, 0.9642], ["S", "4c", 0.0517, 0.25, 0.6132], ["S", "4c", 0.1954, 0.25, 0.3137], ["S", "4c", 0.3752, 0.25, 0.5678]], "relaxed_in": "LAK", "starting_structure": "a measured one from the Crystallography Open Database"}, "values": {"longitudinal_sound_speed_of_a_polycrystal_in_km/s": null, "shear_sound_speed_of_a_polycrystal_in_km/s": null, "Debye_mean_of_the_sound_speeds_in_km/s": null, "highest_sound_speed_in_any_direction_in_km/s": null, "lowest_sound_speed_in_any_direction_in_km/s": null, "acoustic_impedance_of_a_polycrystal_in_MRayl": null, "Debye_temperature_from_the_elastic_constants_in_K": null, "least_lattice_thermal_conductivity_at_300_K_by_Cahill's_model_in_W/(m_K)": null, "lattice_thermal_conductivity_at_300_K_by_Slack's_formula_in_W/(m_K)": null}, "notes_on_the_results": {"notes": ["Sound, from the elastic constants by VASP's LAK: not settled. Two cells with opposite strains lie on average 0.13 meV per atom lower than they would if their stress were linear in the strain, so the stresses give no reliable elastic constants. That happens where the atoms are about to shift off their places, and any strain of that kind tips them."]}, "run_times": {"this_calculation": ["The learned potential PET-OMat, finite-difference Hessian to precondition DFT's relaxation, 7 runs (20 atoms): 9 to 10 s each on 4 vCPUs (Intel Xeon), summing to 68 s.", "VASP, LAK relaxation in a fixed cell for the elastic constants, 7 runs (20 atoms, 32 k-points): from 31 min (7 steps) to 90 min (26 steps) on 16 vCPUs, summing to 5.7 h.", "Together these used 91 vCPU-hours."]}}